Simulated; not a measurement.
{"formula": "K4Nd3TbSe8", "space_group": "R-3m", "property": "refractive index and optical absorption", "method": {"name": "r²SCAN+rVV10 by independent particles, moved to HSE06's gap, without excitons, local fields, phonons or spin–orbit coupling", "program": "our DFT code", "known_error": "We have no test with 4f electrons held in the core, and in our tests on 54 other crystals with direct gaps over 1.2 eV, it missed the refractive index measured below the gap by 3% on average."}, "notes": ["The 4f electrons of Nd and Tb are held in the core, so every transition from or to them is missing, and the real crystal can absorb light below these onsets.", "The onsets share the error of HSE06's gap. In our tests on six semiconductors with 4f electrons in the core, HSE06's gap was narrower than the measured one, mostly an edge of absorption, by 0.35 eV on average and by up to 0.6.", "The remaining notes are on the crystal's structure and ground state.", "Nd and Tb are calculated as trivalent, with their 4f electrons held in the core, so those moments and levels are left out. Their PAW files are pslibrary's, regenerated with an added f projector that was set by agreement with VASP.", "The gap in r²SCAN+rVV10 is usually too narrow, but the 4f levels that are left out, above all Pr's and Tb's, can really lie inside a wide gap, and make the real one narrower still."], "structure": {"cell": {"a": 8.56, "c": 22.706}, "sites": [["K", "3a", 0, 0, 0], ["K", "9e", 0.5, 0, 0], ["Nd", "9d", 0.5, 0, 0.5], ["Tb", "3b", 0, 0, 0.5], ["Se", "6c", 0, 0, 0.2385], ["Se", "18h", 0.1634, 0.8366, 0.5707]], "relaxed_in": "r²SCAN+rVV10", "starting_structure": "a calculated one from the Alexandria database"}, "values": {"refractive_index_at_long_wavelengths": 2.3, "electronic_permittivity": 5.28, "refractive_index_at_589_nm": 2.46, "refractive_index_at_589_nm_by_polarisation": {"across c": 2.52, "along c": 2.33}, "birefringence_at_long_wavelengths": 0.138, "birefringence_at_589_nm": 0.195, "abbe_number": null, "onset_of_direct_absorption_at_1_per_μm_eV": 3.22, "onset_above_band_gap_eV": 0.61, "onset_of_direct_absorption_at_10_per_μm_eV": 3.36, "direct_absorption_at_589_nm_per_μm": 0, "efficiency_of_an_ideal_solar_cell_0.5_μm_thick_by_direct_absorption_percent": 2.5}, "ground_state": {"method": "r²SCAN+rVV10", "program": "our DFT code", "energy_above_hull_meV_per_atom": 2, "magnetic_order_without_4f_moments": "none"}, "notes_on_the_results": {"notes": ["Every transition is moved up by 0.47 eV, which makes the least direct gap 2.61 eV, as in HSE06. That is also its band gap. The calculated cell is nearly 4 copies of a smaller one, whose bands it folds together, so the least direct gap here may be an indirect gap of that smaller cell.", "The transition across r²SCAN+rVV10's least direct gap, at Γ in this cell's folded zone, is forbidden or nearly so: its Kane energy 2|p|²/m is under 0.01 eV. The first transition at that point whose mean Kane energy is 1 eV or more lies 0.63 eV higher.", "Direct absorption that is under 1 per μm, but can still matter in a thick piece, begins at the least direct gap of 2.61 eV.", "Some polarisation reaches 1 per μm at 3.21 eV, and at 3.30 eV all of them do, a spread of 0.09 eV. By axis, it is first reached at 3.21 eV across c and 3.30 eV along c.", "Up to 10 eV, the mean ε₂, smoothed by 0.1 eV, has peaks of 8.5 at 3.9 eV, 8.9 at 6.7 eV and 8.0 at 7.4 eV.", "The mean index rises by 0.1530 from 656 to 486 nm, for an Abbe number of 9.6, which doesn't count, since the crystal absorbs at or near those wavelengths.", "Sunlight (AM1.5G) offers 5.0 mA/cm² above the band gap of 2.61 eV, of which a film 500 nm thick on a mirror, with no reflection at its front, absorbs 1.2. With only the radiative loss of a perfect absorber with that gap, a film's efficiency would be 2.5%."]}, "run_times": {"this_property": ["Our DFT code, HSE06 single point with band energies (16 atoms, 25 k-points, bands at 3 k-points): 3.5 min on 16 vCPUs (Intel Xeon).", "Our DFT code, r²SCAN+rVV10 single point with independent-particle optics (16 atoms, 50 k-points, 209 bands, k·p interpolation between the k-points): 2.4 min on 4 vCPUs (Intel Xeon).", "Our DFT code, r²SCAN+rVV10 single point with independent-particle optics (16 atoms, 50 k-points, 1 k-point for the optics, 51 empty bands): 64 s on 4 vCPUs (Intel Xeon).", "Together these used 70 vCPU-minutes."]}}